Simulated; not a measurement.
{"formula": "PbICl", "space_group": "Pnma", "property": "core-level binding energy in X-ray photoemission", "of": {"line": "I 3d5/2"}, "method": {"name": "HSE06 without the valence electrons' spin–orbit coupling, with a core electron taken out of one atom in a supercell of 48 atoms, and the valence electrons relaxed (ΔSCF)", "program": "dft", "known_error": "In our tests without moments, this calculation in HSE06 put 15 measured lines of elements past Ti too low by 0.4 to 2.8 eV, so only differences between one element's crystals should be set against measurements."}, "notes": ["The hole leaves the supercell charged. The DFT code adds 0.28 eV for its periodic images, with the electrons' permittivity of 6.3 to 7.0 that it gives in r²SCAN.", "Counted from the valence band's top, an energy tells as much of that top as of the atom's charge, and a spectrum that is counted from the Fermi level would lie higher.", "If the valence band's top is mainly of the p states of I, spin–orbit coupling would raise it, and the energy with it, by tenths of an eV.", "The energies are the calculation's own, with no measured line to set their scale. In the supercell, the DFT code's search for a lower state of the electrons was off. Satellites, vibrations and surfaces are left out.", "The remaining notes are on the crystal's structure and ground state.", "Without spin–orbit coupling, the gap in r²SCAN+rVV10 of a halide of Tl or Pb is typically about 10% too narrow.", "With spin–orbit coupling a gap in r²SCAN+rVV10 is usually too narrow, so it needn't be nearer the real one than the gap without."], "caution": "The crystal's structure or ground state is in some doubt; see the notes after the results.", "values": {"binding_energy_from_the_valence_band_top_eV": 614.15, "counted_from": "the valence band's top"}, "structure": {"cell": {"a": 8.177, "b": 4.59, "c": 9.634}, "sites": [["Pb", "4c", 0.2069, 0.25, 0.1237], ["I", "4c", 0.4689, 0.25, 0.8304], ["Cl", "4c", 0.3598, 0.25, 0.4405]], "relaxed_in": "r²SCAN+rVV10", "starting_structure": "a calculated one from the Materials Project"}, "ground_state": {"method": "r²SCAN+rVV10", "program": "dft", "energy_above_hull_meV_per_atom": 0, "magnetic_order": "none"}, "notes_on_the_results": {"notes": ["The same calculation in plain r²SCAN gives 617.31 eV. Part of that difference is the core's own, and alike in all of the element's crystals.", "The remaining notes are on the crystal's structure and ground state.", "Learned potentials relaxed some other structures of this formula and put them higher, and DFT didn't calculate them, so one may still be lower."]}, "run_times": {"this_property": ["HSE06 single point (12 atoms, 16 k-points): 21 s on 16 vCPUs (AMD EPYC).", "r²SCAN DFPT permittivity and Born charges with their ground state (12 atoms, 45 k-points, further k-points of its own for the field's response): 21 s on 16 vCPUs (AMD EPYC).", "pydefect, image-charge correction: 2 s on 4 vCPUs (AMD EPYC).", "HSE06 ΔSCF core-level binding energy from a ground state and a spin-polarised core-hole run (48 atoms, 4 k-points): 28 min on 32 vCPUs (AMD EPYC).", "r²SCAN+rVV10 single point (12 atoms, 16 k-points): 10 s on 4 vCPUs (AMD EPYC).", "r²SCAN single point (12 atoms, 16 k-points): 9 s on 4 vCPUs (AMD EPYC).", "r²SCAN ΔSCF core-level binding energy from a ground state and a spin-polarised core-hole run (48 atoms, 4 k-points): 79 s on 16 vCPUs (AMD EPYC).", "Together these used 15 vCPU-hours."]}}